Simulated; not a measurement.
{"formula": "Fe14CoGa", "space_group": "Cmmm", "property": "orbital make-up of the electronic states", "method": {"name": "r²SCAN, with Löwdin's projections of the states", "program": "our DFT code", "known_error": "In our tests on 61 crystals, our DFT code and VASP agreed within 0.05 eV on a centre and 1 point on a share nine times in ten, but another choice of orbitals often changes a share by 10 to 60% of itself, and typically moves a centre by 0.1 eV, or by 0.3 for an early metal's d and 0.7 for a metal's p."}, "notes": ["Our DFT code projects the states on free atoms' orbitals, made orthogonal by Löwdin's method, and our own script averages over energy, so counts and shares are approximate.", "A shell's centre is the mean energy of the middle 80% of its filled states, over all its element's atoms, and its marks are the means around their 10% and 90% points. Its count includes its share of the bonds, so a formally empty shell has one too.", "Energies are from the Fermi level, and states are counted down to −12 eV, or −17 for Ga 4s and Ga 4p. A shell may have gaps between its marks, so its centre is a mean and needn't be a level. Weight in a distant band can pull a mark far out, and the centre too.", "Densities of states are of both spins, and are converged to about 5%, except beside narrow peaks and in dips. Those at the Fermi level are averaged over about 0.1 eV, so beside a steep edge they take in its tail.", "The rest of the states lies in shells that aren't named, such as most elements' outer s, or in no orbital, as between the atoms. Most metals' empty p shells aren't projected on, so their neighbours' counts and shares take in part of that weight.", "The remaining notes are on the crystal's structure and ground state.", "r²SCAN puts the magnetic metals Cr, Fe and Co too low in energy beside many of their compounds, so one that has been made can seem unstable, most of all where that element is among its competing phases.", "r²SCAN can give a metal moments that are too large, or that the real one lacks, and can choose the wrong order."], "values": {"filled_shells": {"Fe 3d": {"electrons_per_atom": 6.8, "centre_eV": -2.42, "lower_mark_eV": -4.5, "upper_mark_eV": -0.8}, "Co 3d": {"electrons_per_atom": 7.7, "centre_eV": -2.72, "lower_mark_eV": -4.7, "upper_mark_eV": -1.3}, "Ga 4s": {"electrons_per_atom": 1.3, "centre_eV": -7.78, "lower_mark_eV": -9.5, "upper_mark_eV": -2.8}, "Ga 4p": {"electrons_per_atom": 2.9, "centre_eV": -4.01, "lower_mark_eV": -6.5, "upper_mark_eV": -1.1}}, "states_at_the_fermi_level_per_eV_per_atom": 0.45, "mean_states_per_eV_per_atom_in_ranges_from_the_fermi_level": {"−1.5 to 0 eV": 1.26, "−0.3 to 0 eV": 0.61, "0 to 0.3 eV": 0.47, "0 to 1.5 eV": 0.55}, "shares_at_the_fermi_level_percent": {"Fe 3d": 80, "Ga 4p": 3, "Co 3d": 2, "Ga 4s": 1, "the rest": 14}, "states_at_the_fermi_level_per_eV_per_atom_of_its_element": {"Fe 3d": 0.41, "Co 3d": 0.16, "Ga 4s": 0.053, "Ga 4p": 0.22}}, "structure": {"cell": {"a": 5.782, "b": 8.077, "c": 8.07}, "sites": [["Fe", "2a", 0, 0, 0], ["Fe", "2b", 0.5, 0, 0], ["Fe", "4e", 0.25, 0.25, 0], ["Fe", "4f", 0.25, 0.25, 0.5], ["Fe", "8n", 0, 0.2467, 0.2503], ["Fe", "8o", 0.2573, 0, 0.2487], ["Co", "2c", 0.5, 0, 0.5], ["Ga", "2d", 0, 0, 0.5]], "relaxed_in": "r²SCAN", "starting_structure": "a calculated one from the Alexandria database"}, "ground_state": {"method": "r²SCAN", "program": "our DFT code", "energy_above_hull_meV_per_atom": 6, "magnetic_order": "ferromagnetic"}, "notes_on_the_results": {"notes": ["Within 1.5 eV of the Fermi level the density of states, per eV and atom and averaged over about 0.1 eV, is highest (1.71) at −1.25 eV. Within 1.5 eV of the Fermi level it is lowest (0.36) at +0.45 eV."]}, "run_times": {"this_property": ["Our DFT code, r²SCAN single point with density of states (16 atoms, 320 k-points, 1,568-point k-mesh for the density of states, spin-polarised): 1.9 min on 16 vCPUs (AMD EPYC)."]}}